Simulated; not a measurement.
{"formula": "Zn5Al3", "space_group": "Cmmm", "property": "surface energy and work function", "of": {"face": "(1 1 0)", "terminations": ["2 Zn, with ZnAl at 1.38 Å beneath it as cut", "ZnAl, with ZnAl at 1.40 Å and ZnAl at 2.79 Å beneath it as cut"]}, "method": {"name": "r²SCAN on a slab", "program": "dft", "known_error": "In our r²SCAN tests, work functions were 0.2 eV too low on average and up to 0.7 (37 faces of 16 crystals), and five elements' mean surface energies within 21% of measurement; compounds' are untested."}, "notes": ["The surface stress is rough: in our test on one face of a metal, it went from 0.8 to 1.9 N/m with the mesh and the thickness.", "The cut breaks 32.1 Zn–Al (2.75 to 2.77 Å) and 23.0 Zn–Zn (2.77 to 2.78 Å) bonds per nm², for the two new faces together.", "The slab's two sides differ, so its energy and stress are their means, and any pair of numbers is in the order of the terminations.", "The slab is bare and stoichiometric. A learned potential (PET-OMat) chose its cut and starting positions, from which r²SCAN relaxed it, with its middle held. A reconstruction may have been missed, and no other thickness was tried."], "values": {"mean_surface_energy_J_per_m2": 0.85, "work_function_eV": [4.2, 4.15], "mean_tensile_surface_stress_averaged_over_directions_N_per_m": 1.5, "outer_atoms_move_out_from_slab_middle_A": [{"Zn": -0.13}, {"Zn": -0.12, "Al": -0.11}]}, "structure": {"cell": {"a": 7.838, "b": 7.854, "c": 3.925}, "sites": [["Zn", "2a", 0, 0, 0], ["Zn", "4e", 0.25, 0.25, 0], ["Zn", "4h", 0.2516, 0, 0.5], ["Al", "2b", 0.5, 0, 0], ["Al", "4j", 0, 0.2453, 0.5]], "relaxed_in": "r²SCAN", "starting_structure": "a calculated one from the Alexandria database", "slab": {"atoms": 24, "thickness_A": 16.6, "surface_cell": {"a": 3.92, "b": 5.55, "gamma": 90.0}}}, "ground_state": {"method": "r²SCAN", "program": "dft", "energy_above_hull_meV_per_atom": 42, "magnetic_order": "none"}, "notes_on_the_results": {"notes": ["Another cut of this face gives 0.75 J/m²."]}, "run_times": {"this_property": ["The learned potential PET-OMat, first guess at the structure, which DFT may not use (8 atoms): 8 s on 4 vCPUs (AMD EPYC).", "The learned potential PET-OMat, screening and relaxations of candidate slabs, 3 runs (at most 112 atoms): from 19 s (1 face) to 4.3 min (12 faces) on 16 vCPUs, summing to 5.7 min.", "r²SCAN relaxation in a fixed cell, 5 runs (cell with vacuum): from 21 s (24 atoms, 50 k-points, 4 steps) to 49 s (40 atoms, 28 k-points, 4 steps) on 16 vCPUs, summing to 2.7 min.", "r²SCAN single point, 9 runs: from 8 s (8 atoms, 1,680 k-points) to 85 s (24 atoms, 140 k-points, cell with vacuum) on 16 vCPUs, summing to 5.6 min.", "Together these used 3.8 vCPU-hours.", "These runs were for 5 cuts of its faces together."]}}